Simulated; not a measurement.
{"title": "A matched pair for the selective deposition of Ru: Ru(EtCp)(dmpd), with hexyne as the inhibitor, on Cu(111) and on SiOCH", "precursor": "Ru(EtCp)(dmpd) [(2,4-dimethylpentadienyl)(ethylcyclopentadienyl)ruthenium]", "inhibitor": "hexyne [3-hexyne]", "co-reactant": "H₂ [hydrogen]", "series": ["Selective deposition: each precursor, after hexyne [3-hexyne], on two surfaces. The first is bare Cu(111), and the second is methylated amorphous SiO₂ (a model of SiOCH), with 2.8 Si–CH₃ and 1.4 OH per nm²", "Selective deposition: Ru(EtCp)(dmpd) [(2,4-dimethylpentadienyl)(ethylcyclopentadienyl)ruthenium], after each inhibitor, on two surfaces. The first is bare Cu(111), and the second is methylated amorphous SiO₂ (a model of SiOCH), with 2.8 Si–CH₃ and 1.4 OH per nm²"], "method": "Plane-wave PAW DFT, on periodic slabs. Learned potentials quenched any glass and proposed the poses and paths, and r²SCAN+rVV10 refined the lowest, so it gives the structures, bond lengths and charges. The other functionals' energies are single points on those structures, with hybrids only where the slab has a gap. A lower pose or path may exist, and only a few sorts of first reaction were searched. On a layer those were up to three sorts at what is left of the surface, and one attack on the inhibitor.", "known_errors": "Such calculations failed our test of whether they predict a measured selectivity. A kinetic rule, which we fixed beforehand, turned their energies into a call of growth on one surface, on the other, or with no selectivity. It was right for 22 of 50 published cases (44%), where always saying “no selectivity” is right for 25. Of the 25 selective cases it got 6 and had 3 backwards, and it called 9 of the other 25 selective. Where all the functionals agreed it was right for 19 of 38. On 24 further cases it got 11, as does that same guess. This tests the slabs, the energies and that rule together, and says nothing of any one energy's accuracy. The simpler comparisons of rates that are given here weren't tested themselves, and neither they nor the methods' agreement should be read as a forecast of whether or where a film grows. Each surface is one small, ideal patch, which is taken to stay as it is. A rate is that of the most reactive site that was found, however scarce, so a face with few such sites can seem as reactive as one with many. Steps, grain boundaries, dirt, later reactions, the precursor's decomposition in the gas and the growth of nuclei are left out, so a ratio of first steps' rates isn't a film's selectivity. This method's transition states missed our check against measurements: r²SCAN+rVV10 put 18 of 19, mostly of small molecules on silicon and metals, lower against the gas than experiments do, and was off by 0.38 eV on average (76% of their mean size, or 3.7 decades in a rate at 250 °C), and rev-vdW-DF2 by 0.30 eV (59%). A second check judged r²SCAN+rVV10's mean errors by pass marks that we fixed beforehand. Its measurements are mostly of small molecules, and its desorptions mostly of weakly bound ones, near 200 K. The 55 free-energy barriers to desorption from metals were 22% off, mostly too high, which passes, but is no better than guessing one value for all (rev-vdW-DF2 was 30% off, mostly too low, and misses). Without Au and Ag r²SCAN+rVV10's error is 32%, which would miss. The 31 on bare oxides and graphite were 18% off, which passes (rev-vdW-DF2 was 29% off, and misses). The 20 prefactors of desorption were 1.5 decades off, mostly too high, which only just passes, but is no better than guessing one value for all. The 16 free-energy barriers to a first reaction on metals were 26% off, mostly too low, which misses (rev-vdW-DF2 was 26% off, mostly too low, and misses). The 14 free-energy barriers to a layer's decomposition on metals were 51% off, mostly too high, which misses, and is no better than guessing one value for all (rev-vdW-DF2 was 50% off, and misses). The worst was four times too high, in a perfect layer that left its fragments no free site, and 3 more layers gave no value. The 10 chances that a precursor reacts at a collision were 4.2 decades off, too high in 8, which misses, and is no better than guessing one value for all (rev-vdW-DF2 was 4.0 decades off, too high in 8, and misses). About half of those references are our estimates from the dose that saturates a face, whereas the calculation is for its best site. The 12 chances that H₂ or CH₄ reacts at a collision with a metal were 1.6 decades off, too high in 12, which passes (rev-vdW-DF2 was 1.0 decades off, too high in 10, and passes). The 43 full layers' densities were 27% off, which misses. On metals the outcome was right for 42 of 43 molecules that react on heating, and 18 of 27 that leave whole, which misses. Another 5 of its slowest cases hadn't ended. No rate was checked for a precursor of Mo, Ru or Hf, on a native oxide, or for any precursor on a layer. The SiOCH slab may not be in its lowest form. ", "definitions": "Energies are electronic ones, in eV, with no zero-point term. A binding energy, a top and a reaction energy count from the surface and the molecule apart, and are negative where they lie lower. A reaction's top is its highest saddle, or what stands in for one, and its products may lie higher still. Its barrier is that top above the whole molecule's bound state, as it's given. No barrier was searched between that state and the gas or a path's start, so the desorption barrier is taken as the binding's size. A reaction's values are those of the site where its path was followed, and its product may lie lower at another. A table of the fastest reaction's rates takes each method's own fastest at each temperature. But on a layer each reaction's way in from the gas was followed too, and gives the top where it's the harder step. A layer's loss counts from the intact layer, with any co-reactant apart. It's that of one of the better-held molecules, so a weaker one may go sooner, and the last ones later. A method that has no value for it is given r²SCAN+rVV10's in the fates. Those and the uptakes are a freshly dosed layer's, before any co-reactant. A star marks what is bound to the surface, and ·H a molecule or ligand that has taken up a hydrogen.", "rates": {"about": "Rates are by transition-state theory, from each named method's energies on r²SCAN+rVV10's structures, with a value for each temperature. The spread is the range of the methods' logarithms. rev-vdW-DF2 and optB88-vdW are close kin, so their agreement shows little. Gases are ideal, with their translation, rigid rotation, symmetry number and spin. Calculated vibrations are r²SCAN+rVV10's harmonic ones, of the whole molecule and of the surface's light atoms that it engages. A small imaginary one counts as real, and any under 50 cm⁻¹ is raised to that. Estimated vibrations come from a rule of ours, which turns a gas's rigid motions into soft vibrations and is fitted to calculated ones, so their prefactors are only typical ones. On 919 calculated states, most of them outside that fit, it misses the free energy's thermal part by 12% on average (about 13-fold in a rate at 280 °C), and by far more with bulky ligands, so it's shifted to match a like calculated state where there is one. For a bulky precursor that is bonded or reacting on an insulator's layer, that shift instead comes from fits of ours to how tightly its structure is held, made on about 4,000 calculated states. With each face left out in turn, they miss those states' thermal part by 5% on average (about threefold in a rate at 250 °C). They're less sure in the most crowded states, and at a top that is no saddle. On a conductor's layer the same fits are used, and are less sure, since they were made on insulators. They're corrected there by half of their mean miss on the clean face, for that precursor or else for others. Every site is taken to cover 0.2 nm², to match the calculated one, to ignore its neighbours and to trap each molecule that strikes it while it's empty. Desorption follows from that by detailed balance. “At once” marks a constant over kT/h, about 10¹³ s⁻¹, where this theory fails and no spread is given. A reaction's rate is how fast an unreacted site is converted for good, if that were its only reaction. A product can fall back until its by-product leaves, or until a further step uses it up, which is assumed to take a second. Only the time that a site spends unreacted is counted, so a rate can exceed that step's. A layer's group that leaves as a molecule counts as lost only once it's in the gas. An H atom that splits off an arriving molecule on a metal is assumed not to return. The rate includes the wait for a molecule, so it can't exceed the collisions, and methods that all reach that limit may still differ on the barrier. Tunnelling, other conformers and a weakly bound molecule's free gliding are left out, so the spread isn't the whole error. These are single steps on an ideal face, and not rates of growth.", "celsius": [150, 250, 350], "pressures_Pa": {"precursor": 10, "inhibitor": 100, "co-reactant": 100}}, "surfaces": {"Cu(111)": {"is": "bare Cu(111)", "work_function_eV": {"r²SCAN+rVV10": 4.93}}, "SiOCH": {"is": "methylated amorphous SiO₂ (a model of SiOCH), with 2.8 Si–CH₃ and 1.4 OH per nm²", "note": "This is one patch of 1.5 nm² of one glass, whose sites differ from each other and from other patches'. It has strained small rings, and hollows about 5 Å deep. Its methyls are all on top, where a real low-k film also has them inside, and often pores.", "slab's_band_edges_from_the_vacuum_eV": {"r²SCAN+rVV10": {"highest_filled": -7.73, "lowest_empty": -1.43}, "HSE06-D3(BJ)": {"highest_filled": -8.57, "lowest_empty": -1.24}}}}, "precursor_on_the_clean_surfaces": {"Cu(111)": {"cell": "0.88 nm², 64 atoms before the gas, 4×4 k-points and 510 eV", "doubts": ["Some of these results are doubtful; see the notes after them."], "whole_molecule": {"shortest_distances_Å": {"its H to the face's Cu": 2.24}, "bader_charge_of_the_bound_molecule_e": -0.02, "binding_energy_eV": {"r²SCAN+rVV10": -1.16, "rev-vdW-DF2": -0.9, "optB88-vdW": -1.16, "spread": "0.26 eV (22%)"}, "vibrations": "calculated", "desorption": {"log10_prefactor_per_second_at_250_C": 17.4, "log10_rate_constant_per_second": {"r²SCAN+rVV10": [4.2, 6.8, 8.4], "rev-vdW-DF2": [7.2, 9.2, 10.5], "optB88-vdW": [4.2, 6.7, 8.4], "spread": [3.0, 2.5, 2.1]}}}, "fastest_reaction_by_r²SCAN+rVV10_at_250_C": {"equation": "Ru(EtCp)(dmpd) → C₁₄H₁₉Ru* + H*, by C–H scission", "doubts": ["Some of these results are doubtful; see the notes after them."], "sort": "scission of one of its C–H bonds", "lengths_at_its_top_Å": {"C–H, parting": 1.62}, "bader_charge_of_the_gas's_atoms_at_its_end_e": -0.64, "barrier_eV": {"r²SCAN+rVV10": 1.08, "rev-vdW-DF2": 1.23, "optB88-vdW": 1.34, "spread": "0.26 eV (24%)"}, "top_eV": {"r²SCAN+rVV10": -0.08, "rev-vdW-DF2": 0.33, "optB88-vdW": 0.19, "spread": "0.41 eV"}, "reaction_energy_eV": {"r²SCAN+rVV10": -1.04, "rev-vdW-DF2": -0.49, "optB88-vdW": -0.63, "spread": "0.55 eV (53%)"}, "vibrations": "calculated", "log10_prefactor_per_second_at_250_C": 12.5, "notes_on_the_results": {"doubts": ["By r²SCAN+rVV10 at 250 °C its H could return within a second, so its rate holds only if that H is carried off.", "On its path the molecule comes near its periodic image, so the values include that contact."]}}, "log10_rate_of_the_fastest_reaction_per_site_per_second": {"r²SCAN+rVV10": [1.3, 1.0, 0.7], "rev-vdW-DF2": [-3.3, -2.9, -2.6], "optB88-vdW": [-1.9, -1.5, -1.4], "spread": [4.6, 3.9, 3.3]}, "other_reactions": [{"equation": "Ru(EtCp)(dmpd) → Ru(dmpd)* + EtCp*", "doubts": ["Some of these results are doubtful; see the notes after them."], "r²SCAN+rVV10": {"reaction_energy_eV": -0.92}, "notes_on_the_results": {"doubts": ["At 250 °C its product mostly falls back.", "One of its bonds parts where no saddle was located, so its saddle is that of another stage.", "On its path the molecule comes near its periodic image, so the values include that contact."]}}, {"equation": "Ru(EtCp)(dmpd) → Ru(EtCp)* + dmpd*", "doubts": ["Some of these results are doubtful; see the notes after them."], "r²SCAN+rVV10": {"top_eV": 0.22, "reaction_energy_eV": -0.26}, "notes_on_the_results": {"doubts": ["At 250 °C its product mostly falls back.", "A stretch of its way has no located saddle, and a higher one may lie there.", "One of its bonds parts where no saddle was located, so its saddle is that of another stage.", "On its path the molecule comes near its periodic image, so the values include that contact.", "Its reaction energy is that of a lower form of the product, to which no way was calculated."]}}], "notes_on_the_results": {"doubts": ["The bound molecule comes within 2.6 Å of its periodic image, so its energy includes that contact."]}}}, "inhibitor_on_the_clean_surfaces": {"Cu(111)": {"cell": "0.88 nm², 64 atoms before the gas, 4×4 k-points and 510 eV", "whole_molecule": {"shortest_distances_Å": {"its C to the face's Cu": 2.06}, "its_most_stretched_bond": "C–C, by 14%", "bader_charge_of_the_bound_molecule_e": -0.64, "binding_energy_eV": {"r²SCAN+rVV10": -1.9, "rev-vdW-DF2": -1.41, "optB88-vdW": -1.36, "spread": "0.54 eV (28%)"}, "vibrations": "calculated", "desorption": {"log10_prefactor_per_second_at_250_C": 18.7, "log10_rate_constant_per_second": {"r²SCAN+rVV10": [-3.5, 0.7, 3.6], "rev-vdW-DF2": [2.3, 5.4, 7.5], "optB88-vdW": [3.0, 6.0, 8.0], "spread": [6.5, 5.3, 4.4]}}}, "fastest_reaction_by_r²SCAN+rVV10_at_250_C": {"equation": "hexyne → C₆H₉* + H*, by C–H scission", "doubts": ["Some of these results are doubtful; see the notes after them."], "sort": "scission of one of its C–H bonds", "lengths_at_its_top_Å": {"C–H, parting": 1.68}, "bader_charge_of_the_gas's_atoms_at_its_end_e": -0.85, "barrier_eV": {"r²SCAN+rVV10": 1.2, "rev-vdW-DF2": 1.21, "optB88-vdW": 1.3, "spread": "0.10 eV (8%)"}, "top_eV": {"r²SCAN+rVV10": -0.71, "rev-vdW-DF2": -0.2, "optB88-vdW": -0.06, "spread": "0.65 eV (92%)"}, "reaction_energy_eV": {"r²SCAN+rVV10": -1.31, "rev-vdW-DF2": -0.74, "optB88-vdW": -0.63, "spread": "0.68 eV (52%)"}, "vibrations": "calculated", "log10_prefactor_per_second_at_250_C": 13.7, "notes_on_the_results": {"doubts": ["By r²SCAN+rVV10 at 250 °C its H could return within a second, so its rate holds only if that H is carried off.", "Its reaction energy is that of a lower form of the product, to which no way was calculated."]}}, "log10_rate_of_the_fastest_reaction_per_site_per_second": {"r²SCAN+rVV10": [1.2, 3.6, 5.0], "rev-vdW-DF2": [1.0, 3.1, 2.9], "optB88-vdW": [0.0, 1.9, 1.7], "spread": [1.2, 1.7, 3.3]}}}, "inhibitor_layers": {"Cu(111)": {"form": "a layer of C₆H₉ from hexyne, held by C–Cu bonds (hexyne → C₆H₉* + ½ H₂)", "molecules_in_the_cell": 4, "molecules_per_nm2": 2.7, "height_Å": 4.5, "bonds_to_the_face": {"C–Cu": {"for_each_molecule": 7.0, "mean_Å": 2.12}}, "share_of_the_face_hidden_from_above": 0.88, "widest_opening_from_above_Å": 2.2, "widest_opening_with_one_missing_Å": 3.4, "energy_of_adding_the_first_eV": {"r²SCAN+rVV10": -0.95, "rev-vdW-DF2": -0.55, "optB88-vdW": -0.5, "spread": "0.45 eV (47%)"}}, "SiOCH": {"no_layer": "No layer was built, since by r²SCAN+rVV10 the whole molecule leaves within a second even at 100 °C, and no reaction that was found would leave a lasting product within an hour at 1 kPa and up to 400 °C."}}, "precursor_on_a_full_layer": {"Cu(111)": {"note": "These take the layer as given, though r²SCAN+rVV10 doesn't show it to stay at 150 °C.", "cell": "1.48 nm², with 168 atoms in the slab and its layer, 2×2 k-points and a cutoff of 510 eV", "not_searched": ["No attack on the inhibitor was searched, since none of the usual sorts suits it and this precursor.", "The clean face's reaction Ru(EtCp)(dmpd) → Ru(EtCp)* + dmpd* wasn't searched here."], "whole_molecule": {"shortest_distances_Å": {"its H to an inhibitor's H": 2.23}, "height_of_its_Ru_above_the_undisturbed_layer's_highest_heavy_atom_Å": 2.4, "bader_charge_of_the_bound_molecule_e": 0.0, "binding_energy_eV": {"r²SCAN+rVV10": -0.65, "rev-vdW-DF2": -0.57, "optB88-vdW": -0.83, "spread": "0.26 eV (40%)"}, "vibrations": "estimated", "desorption": {"log10_rate_constant_per_second": {"r²SCAN+rVV10": [12.5, "at once", "at once"], "rev-vdW-DF2": ["at once", "at once", "at once"], "optB88-vdW": [10.4, 12.0, "at once"]}}}, "fastest_reaction_by_r²SCAN+rVV10_at_250_C": {"equation": "Ru(EtCp)(dmpd) → C₁₄H₁₉Ru* + H*, by C–H scission", "doubts": ["Some of these results are doubtful; see the notes after them."], "sort": "scission of one of its C–H bonds", "lengths_at_its_top_Å": {"C–H, parting": 2.05}, "barrier_eV": {"r²SCAN+rVV10": 1.87, "rev-vdW-DF2": 1.93, "optB88-vdW": 1.94, "spread": "0.07 eV (4%)"}, "reaction_energy_eV": {"r²SCAN+rVV10": 0.62, "rev-vdW-DF2": 0.9, "optB88-vdW": 0.61, "spread": "0.29 eV (47%)"}, "vibrations": "estimated", "log10_prefactor_per_second_at_250_C": 13.6, "notes_on_the_results": {"doubts": ["By r²SCAN+rVV10 at 250 °C its H could return within a second, so its rate holds only if that H is carried off.", "Its saddle wasn't followed down to the reactants and the products.", "Its product has a RuC₁₄H₁₉ with no bond to the face or the layer. Whether that would stay wasn't calculated.", "The search moved inhibitors by up to 2.0 Å across the face, and the energies include that. No barrier to those moves was calculated, so the layer may block more than this shows."]}}, "log10_rate_of_the_fastest_reaction_per_site_per_second": {"r²SCAN+rVV10": [-14.8, -12.3, -10.5], "rev-vdW-DF2": [-16.4, -13.6, -11.6], "optB88-vdW": [-13.5, -11.2, -9.6], "spread": [2.9, 2.4, 2.0]}}}, "precursor_on_a_layer_with_one_molecule_missing": {"Cu(111)": {"note": "These take the layer as given, though r²SCAN+rVV10 doesn't show it to stay at 150 °C.", "cell": "1.48 nm², with 153 atoms in the slab and its layer, 2×2 k-points and a cutoff of 510 eV", "not_searched": ["No attack on the inhibitor was searched, since none of the usual sorts suits it and this precursor.", "The clean face's reaction Ru(EtCp)(dmpd) → Ru(EtCp)* + dmpd* wasn't searched here.", "The products of scission of its Ru–EtCp bond didn't keep their bonds as DFT relaxed them."], "whole_molecule": {"shortest_distances_Å": {"its H to the face's Cu": 2.55}, "height_of_its_Ru_above_the_undisturbed_layer's_highest_heavy_atom_Å": 1.8, "bader_charge_of_the_bound_molecule_e": -0.02, "binding_energy_eV": {"r²SCAN+rVV10": -0.95, "rev-vdW-DF2": -0.82, "optB88-vdW": -1.11, "spread": "0.29 eV (31%)"}, "vibrations": "estimated", "desorption": {"log10_prefactor_per_second_at_250_C": 18.9, "log10_rate_constant_per_second": {"r²SCAN+rVV10": [8.9, 10.9, 12.1], "rev-vdW-DF2": [10.5, 12.1, "at once"], "optB88-vdW": [7.0, 9.3, 10.8], "spread": [3.5, 2.8, null]}}}, "fastest_reaction_by_r²SCAN+rVV10_at_250_C": {"equation": "Ru(EtCp)(dmpd) → C₁₄H₁₉Ru* + H*, by C–H scission", "doubts": ["Some of these results are doubtful; see the notes after them."], "sort": "scission of one of its C–H bonds", "lengths_at_its_top_Å": {"C–H, parting": 1.65}, "barrier_eV": {"r²SCAN+rVV10": 1.6, "rev-vdW-DF2": 1.77, "optB88-vdW": 1.83, "spread": "0.23 eV (14%)"}, "top_eV": {"r²SCAN+rVV10": 0.66, "rev-vdW-DF2": 0.95, "optB88-vdW": 0.72, "spread": "0.29 eV (44%)"}, "reaction_energy_eV": {"r²SCAN+rVV10": -0.17, "rev-vdW-DF2": 0.24, "optB88-vdW": -0.03, "spread": "0.41 eV (241%)"}, "vibrations": "estimated", "log10_prefactor_per_second_at_250_C": 12.8, "notes_on_the_results": {"doubts": ["By r²SCAN+rVV10 at 250 °C its H could return within a second, so its rate holds only if that H is carried off.", "Its saddle wasn't followed down to the reactants and the products.", "The search moved inhibitors by up to 1.9 Å across the face, and the energies include that. No barrier to those moves was calculated, so the layer may block more than this shows."]}}, "log10_rate_of_the_fastest_reaction_per_site_per_second": {"r²SCAN+rVV10": [-9.0, -7.7, -6.8], "rev-vdW-DF2": [-12.5, -10.5, -9.2], "optB88-vdW": [-9.8, -8.4, -7.3], "spread": [3.5, 2.8, 2.4]}}}, "comparison": {"about": "These are calculated steps on ideal slabs, and no forecast of whether or where a film grows, even where the methods agree. A rule that we built on such steps called 22 of 50 published cases of selective deposition rightly (44%), where always saying “no selectivity” gets 25. What follows comes from the same states as the rates above. The precursor's uptake is how often an empty site gains it for at least a second. Where the bound molecule stays that long, every collision is assumed to count, less any that a calculated saddle before that state turns back. Otherwise it's the collisions times the chance of its likeliest reaction that leaves its central atom there. It has a range where a product can fall back or carry that atom off, or where the whole molecule, if it ignored its neighbours, would fill most sites but leaves within a second, as the further step that uses that state up takes a second or no time. Where r²SCAN+rVV10 has a by-product leave within that second, its calculated exit is the further step, and gives no range. By our own criterion the inhibitor stays where a lone molecule takes the layer's form within 100 s at 100 Pa, and then can't return to the gas within a second. A form that loses an H to a metal, or an acidic one to a bare metallic nitride's N or a metal's adsorbed O (whose hop to the metal is assumed), stays instead unless it's over 0.2 eV uphill in free energy, with that H adsorbed or gone as H₂ at 0.1 Pa, and always where we lack the H's energy. The layer is then taken to be complete, unless heat removes one of its molecules, or takes one over the top of a scission on a metal (other than a β hydrogen's), within a second, which may only thin it, and the precursor then has no rate. Nor has it where a form that wouldn't last crosses such a top, or loses one of two fragments other than H, sooner than it returns to the gas. Otherwise, where no form stays the surface is taken to be clean, though a few molecules may still break there, and where only another form does, whose layer wasn't calculated, the precursor has no rate. A layer is full by our own cut-off on what a further molecule gains, and a missing molecule's site is as it was before the inhibitor came. Further bonds, cross-links and reactions of a molecule's leftover ligands are left out, and only a few sorts of loss were searched. A form that has given off a by-product is assumed not to return, though on a hydroxylated oxide it might, by taking a neighbouring OH's proton.", "the_inhibitor's_fate": {"Cu(111)": {"note": "These leave out its decomposition, which has no calculated rate.", "r²SCAN+rVV10": ["stays in another form", "stays unless it decomposes", "stays unless it decomposes"], "rev-vdW-DF2": ["stays but may not fill its layer", "stays but may not fill its layer", "stays only if its by-product can't return"], "optB88-vdW": ["stays but may not fill its layer", "stays only if its by-product can't return", "stays only if its by-product can't return"]}, "SiOCH": {"r²SCAN+rVV10": ["reacts too slowly to stay", "reacts too slowly to stay", "reacts too slowly to stay"], "rev-vdW-DF2": ["reacts too slowly to stay", "reacts too slowly to stay", "reacts too slowly to stay"], "optB88-vdW": ["reacts too slowly to stay", "reacts too slowly to stay", "reacts too slowly to stay"], "HSE06-D3(BJ)": ["reacts too slowly to stay", "reacts too slowly to stay", "reacts too slowly to stay"], "ωB97M-V": ["reacts too slowly to stay", "reacts too slowly to stay", "reacts too slowly to stay"]}}, "log10_of_the_precursor's_uptake_on_Cu(111)_over_that_on_SiOCH": {"without the inhibitor": {"r²SCAN+rVV10": ["8.6 to 10.1", 7.9, 6.2], "rev-vdW-DF2": ["4.3 to 5.8", 3.9, 3.1], "optB88-vdW": ["1.7 to 3.2", 2.1, 1.4], "spread": [6.9, 5.8, 4.8]}}, "at_250_C": {"the inhibitor": "By r²SCAN+rVV10, on Cu(111) the inhibitor stays unless it decomposes, and on SiOCH it reacts too slowly to stay. On Cu(111) the layer's form lasts only if the H that it loses is carried off. On Cu(111) no rate is given for the layer's loss by heat or H₂.", "without the inhibitor": "By r²SCAN+rVV10, on Cu(111) the precursor is taken up by reacting (Ru(EtCp)(dmpd) → C₁₄H₁₉Ru* + H*, by C–H scission), at about 10^1 s⁻¹. On Cu(111) that holds only if the H that it loses doesn't return. On SiOCH the precursor is taken up by reacting (O–H* + Ru(EtCp)(dmpd) → O–Ru(EtCp)* + Hdmpd), at about 10^-7 s⁻¹. On SiOCH that reaction may have an easier way than the one that is given, so the rate may be too low. Its calculated uptake is at least tenfold faster on Cu(111) by all 3 methods."}}, "run_times": {"about": "Measured hours of all the calculations that this pair draws on, most of which other records share. A card is a GPU.", "programs": ["dft", "dft", "PET-MAD-S 1.6.0", "simple-dftd3 1.7"], "r²SCAN+rVV10": {"core_hours": 2252.07, "card_hours": 0.28}, "rev-vdW-DF2": {"core_hours": 168.15}, "optB88-vdW": {"core_hours": 174.28}, "HSE06-D3(BJ)": {"core_hours": 2.3, "card_hours": 0.09}, "ωB97M-V": {"core_hours": 9.45, "card_hours": 0.19}, "searches, and other runs": {"core_hours": 499.33, "card_hours": 0.21}}}